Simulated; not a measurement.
{"formula": "BaCa2Ti2H14", "space_group": "I4/mmm", "property": "band gap", "method": {"name": "HSE06, without phonons or spin–orbit coupling, but for the values that name the coupling", "program": "dft", "known_error": "In our tests on 150 semiconductors to which it gave 1 to 4 eV, HSE06 missed the measured gap by 0.3 eV on average, and was up to about 1 eV too narrow in ionic ones."}, "notes": ["HSE06's band edges were sought on its k-mesh, at points where the ground state's bands lie at or near their edges, and where its own levels pointed to a narrower gap. So a place that symmetry doesn't fix is usually taken from those bands, and is only rough.", "Coordinates of k are in the reciprocal axes of the conventional cell."], "values": {"band_gap_eV": 2.3, "gap_type": "indirect", "valence_top_at": "zone-boundary point k = (0.5, 0.5, 0.5)", "conduction_bottom_at": "Γ", "least_direct_gap_eV": 3.3, "least_direct_gap_at": "near k = (0.4, 0.4, 0)", "band_gap_with_spin_orbit_eV": 2.3}, "structure": {"cell": {"a": 5.191, "c": 13.646}, "sites": [["Ba", "2a", 0, 0, 0], ["Ca", "4d", 0, 0.5, 0.25], ["Ti", "4e", 0, 0, 0.4039], ["H", "4e", 0, 0, 0.2703], ["H", "8j", 0.2392, 0.5, 0], ["H", "16m", 0.2345, 0.2345, 0.3585]], "relaxed_in": "r²SCAN", "starting_structure": "a calculated one from the Open Quantum Materials Database"}, "ground_state": {"method": "r²SCAN", "program": "dft", "energy_above_hull_meV_per_atom": 0, "band_gap_eV": 1.73, "magnetic_order": "none"}, "notes_on_the_results": {"notes": ["Spin–orbit coupling doesn't change the gap in r²SCAN on this structure, and so is taken not to change HSE06's."]}, "run_times": {"this_property": ["HSE06 single point with band energies, 2 runs (19 atoms, 75 k-points): 9 s (bands at 3 k-points) and 10 s (bands at 1 k-point) on 16 vCPUs (AMD EPYC).", "r²SCAN+SOC single point with band energies (19 atoms, 75 k-points, with a search for the band edges over many further k-points): 13 s on 16 vCPUs (AMD EPYC).", "Together these used 8.5 vCPU-minutes.", "Of these, the runs added for a study of the band edges with spin–orbit coupling (methods run: r²SCAN+SOC) used 3.5 vCPU-minutes.", "A calculation may also rest on runs that weren't added for it."]}}